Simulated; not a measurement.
{"formula": "Cu2SiTe2Se", "space_group": "Cmc2_1", "property": "band gap", "method": {"name": "HSE06, without phonons or spin–orbit coupling, but for the values that name the coupling", "program": "dft", "known_error": "In our tests on 80 compounds of Cu or Ag, HSE06 missed the measured gap by 0.35 eV on average, and was usually too narrow."}, "notes": ["HSE06's band edges were sought on its k-mesh, at points where the ground state's bands lie at or near their edges, and where its own levels pointed to a narrower gap. So a place that symmetry doesn't fix is usually taken from those bands, and is only rough.", "The change that spin–orbit coupling makes to the gap is from HSE06 made self-consistent with it.", "Coordinates of k are in the reciprocal axes of the conventional cell."], "values": {"band_gap_eV": 1.01, "gap_type": "indirect", "valence_top_at": "near k = (1, 0.25, 0)", "conduction_bottom_at": "near k = (0.01, 0.65, 0.23)", "least_direct_gap_eV": 1.2, "least_direct_gap_at": "near k = (0.99, 0.3, 0.17)", "band_gap_with_spin_orbit_eV": 0.95, "least_direct_gap_with_spin_orbit_eV": 1.12}, "structure": {"cell": {"a": 12.328, "b": 7.022, "c": 6.695}, "sites": [["Cu", "8b", 0.1559, 0.1746, 0], ["Si", "4a", 0, 0.3454, 0.4967], ["Te", "8b", 0.1651, 0.1727, 0.3803], ["Se", "4a", 0, 0.34, 0.8654]], "relaxed_in": "r²SCAN", "starting_structure": "a calculated one from the Alexandria database"}, "ground_state": {"method": "r²SCAN", "program": "dft", "energy_above_hull_meV_per_atom": 65, "band_gap_eV": 0.49, "band_gap_with_spin_orbit_eV": 0.48, "magnetic_order": "none"}, "notes_on_the_results": {"notes": ["At their nearest, the two edges' k-points lie 0.23 Å⁻¹ apart."]}, "run_times": {"this_property": ["HSE06 single point with band energies, 2 runs (12 atoms, bands at 3 k-points): 41 s (3×3×3 k-mesh) and 73 s (64 k-points) on 16 vCPUs (AMD EPYC).", "HSE06+SOC single point with band energies (12 atoms, 3×3×3 k-mesh, bands at 3 k-points): 3.2 min on 32 vCPUs (AMD EPYC).", "Together these used 2.2 vCPU-hours."]}}